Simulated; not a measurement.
{"formula": "CaMgTl2", "space_group": "Fm-3m", "property": "orbital make-up of the electronic states", "method": {"name": "r²SCAN, with Löwdin's projections of the states", "program": "our DFT code", "known_error": "In our tests on 61 crystals, our DFT code and VASP agreed within 0.05 eV on a centre and 1 point on a share nine times in ten, but another choice of orbitals often changes a share by 10 to 60% of itself, and typically moves a centre by 0.1 eV, or by 0.3 for an early metal's d and 0.7 for a metal's p."}, "notes": ["Our DFT code projects the states on free atoms' orbitals, made orthogonal by Löwdin's method, and our own script averages over energy, so counts and shares are approximate.", "A shell's centre is the mean energy of the middle 80% of its filled states, over all its element's atoms, and its marks are the means around their 10% and 90% points. Its count includes its share of the bonds, so a formally empty shell has one too.", "Energies are from the Fermi level, and states are counted down to −17 eV. A shell may have gaps between its marks, so its centre is a mean and needn't be a level. Weight in a distant band can pull a mark far out, and the centre too.", "Densities of states are of both spins, and are converged to about 5%, except beside narrow peaks and in dips. Those at the Fermi level are averaged over about 0.1 eV, so beside a steep edge they take in its tail.", "The rest of the states lies in shells that aren't named, such as most elements' outer s, or in no orbital, as between the atoms. Most metals' empty p shells aren't projected on, so their neighbours' counts and shares take in part of that weight.", "The empty d shell of Ca is projected on for the shares, and not for the counts.", "The d shell of Ca is wide enough to take in part of the neighbours' states, so its weight at the Fermi level can be too high.", "These states are calculated without spin–orbit coupling, which would split Tl 6p."], "caution": "Some of these results are doubtful; see the notes after them.", "values": {"filled_shells": {"Tl 6s": {"electrons_per_atom": 1.7, "centre_eV": -6.54, "lower_mark_eV": -8.3, "upper_mark_eV": -2.4}, "Tl 6p": {"electrons_per_atom": 2.6, "centre_eV": -2.08, "lower_mark_eV": -6.0, "upper_mark_eV": -0.5}}, "states_at_the_fermi_level_per_eV_per_atom": 0.22, "mean_states_per_eV_per_atom_in_ranges_from_the_fermi_level": {"−1.5 to 0 eV": 0.45, "−0.3 to 0 eV": 0.26, "0 to 0.3 eV": 0.22, "0 to 1.5 eV": 0.39}, "shares_at_the_fermi_level_percent": {"Tl 6p": 58, "Ca 3d": 15, "Tl 6s": 14, "the rest": 13}, "states_at_the_fermi_level_per_eV_per_atom_of_its_element": {"Ca 3d": 0.13, "Tl 6s": 0.063, "Tl 6p": 0.25}}, "structure": {"cell": {"a": 7.46}, "sites": [["Ca", "4a", 0, 0, 0], ["Mg", "4b", 0.5, 0.5, 0.5], ["Tl", "8c", 0.25, 0.25, 0.25]], "relaxed_in": "r²SCAN", "starting_structure": "a calculated one from the Materials Project"}, "ground_state": {"method": "r²SCAN", "program": "our DFT code", "energy_above_hull_meV_per_atom": 0, "magnetic_order": "none"}, "notes_on_the_results": {"notes": ["Averaged over about 0.1 eV, the curve that gives the ranges' means has 0.099 at its own Fermi level, so the figures at the Fermi level depend much on how the states are smeared and sampled.", "Within 1.5 eV of the Fermi level the density of states, per eV and atom and averaged over about 0.1 eV, is highest (0.57) at −0.35 eV. It stays above half of that from −2.68 to −0.18 eV, which reaches beyond those 1.5 eV. Within 1.5 eV of the Fermi level it is lowest (0.099) at the Fermi level."]}, "run_times": {"this_property": ["Our DFT code, r²SCAN single point with density of states, 2 runs (4 atoms, 8×8×8 k-mesh, 15×15×15 k-mesh for the density of states): 13 s each on 4 vCPUs (Intel Xeon).", "Of these, the runs added for the analysis of the shells (methods run: r²SCAN) used 52 vCPU-seconds.", "Of these, the runs added for the analysis of the Fermi level (methods run: r²SCAN) used 52 vCPU-seconds.", "A calculation may also rest on runs that weren't added for it."]}}